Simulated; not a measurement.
{"formula": "BN", "space_group": "F-43m", "property": "a dopant's or impurity's charge states, levels and formation energy", "of": {"defect": "F on N's site"}, "series": ["Guests on N's site in BN (F-43m)", "F on N's site in different crystals"], "results": {"r²SCAN": {"method": {"name": "r²SCAN supercell at one k-point, searched from several starting structures in PBEsol, corrected for its size, and set against HSE06's band edges, with the energies of the states that are stable or nearly so from a larger supercell of 280 atoms", "program": "VASP 6.6.1 for the supercells and the alignment of the band edges, and our DFT code for the host's permittivities, gap in HSE06 and competing phases, with our own scripts for the search, the relaxations and the size correction", "known_error": "As it's run here, against 16 measured levels of s and p elements on a site (12 in Si or Ge), this method was 0.09 eV off on average, or 7% of the gap (34% at worst), where guessing mid-gap is 31% off. That passed our mark. It gave no value for 2 more. The tests of the method as it's run here weren't blind: the calculation, and our rules for which values count, were refined after results on those cases had been seen, though nothing was fitted to them. Formation energies were checked only for 8 interstitial 3d metals in Si, and were 0.43 eV (16%) from measured ones on average, and mostly too low.", "formation_energies": "They are VASP's, all lowered by 0.08 eV, which is our DFT code's difference from it on single points at a charge of +2, each with its own elements. That is because VASP's PAW files here are lighter."}, "values": {"host_band_gap_in_HSE06_eV": 5.79, "stable_charges": [2, 1, 0], "further_charges_may_be_stable": true, "transition_levels": [{"charges": "+2/+1", "above_valence_band_eV": 3.97, "below_conduction_band_eV": 1.82}, {"charges": "+1/0", "above_valence_band_eV": 4.89, "below_conduction_band_eV": 0.9}], "formation_energy_with_fermi_level_at_valence_band_top_eV": {"+2": -0.93, "+1": 3.04, "0": 7.94}, "formation_energy_with_fermi_level_in_mid_gap_eV": 4.86, "growth_for_these_energies": {"favours_the_defect": "most", "chemical_potentials_from_elements_at_0_K_eV": {"F": -4.0, "N": -2.63}, "in_equilibrium_with": ["elemental B", "solid BF₃ from the Materials Project"]}, "unpaired_electrons": {"+2": 0, "+1": 1, "0": 0}}, "bader_charges": {"method": "Bader's partition of r²SCAN's density in our DFT code, on VASP's structures and spins, in units of e. They are usually much smaller than formal charges.", "by_the_cell's_charge": {"+2": {"guest": -0.82, "atom_that_it_replaces": -2.26, "nearest_neighbours": [{"element": "B", "count": 4, "mean_charge": 2.32, "in_the_perfect_crystal": 2.26}]}, "+1": {"guest": -0.84, "atom_that_it_replaces": -2.26, "nearest_neighbours": [{"element": "B", "count": 4, "mean_charge": 2.23, "in_the_perfect_crystal": 2.26}]}, "0": {"guest": -0.86, "atom_that_it_replaces": -2.26, "nearest_neighbours": [{"element": "B", "count": 3, "mean_charge": 2.19, "in_the_perfect_crystal": 2.26}]}}}, "second_code": {"method": "Our DFT code repeated the stable states in r²SCAN as single points on VASP's structures and spins, with its own PAW files and its own energies of the elements. It then searched each for a lower electronic state, with the spin free and the atoms held. The structures, the band edges, any change in a larger supercell and any hydrogen-like estimate are taken from the first calculation, so those aren't checked.", "levels_above_valence_band": {"(+2/+1)": {"VASP_eV": 3.97, "dft_eV": 3.97, "difference_as_percent_of_the_gap": -0.1}, "(+1/0)": {"VASP_eV": 4.89, "dft_eV": 4.88, "difference_as_percent_of_the_gap": -0.2}}, "formation_energy_from_the_elements_in_mid_gap": {"VASP_eV": 3.57, "dft_eV": 3.49, "difference_as_percent": -2.3}, "search_by_charge": {"+2": "It found no state more than 0.05 eV lower.", "+1": "It found no state more than 0.05 eV lower.", "0": "It found no state more than 0.05 eV lower."}}, "g0w0": {"method": "A closed shell's quasiparticle gives the level with the atoms held, and our own code corrects that for the cell's size, taking its charge as a point. VASP's energy of the relaxation that follows is added where an electron leaves, and subtracted where one arrives. A level that takes several electrons at once is the mean of its steps. These levels weren't converged in the cell's size or checked against measurements, and a d or f level can depend strongly on the functional from which G₀W₀ starts.", "host's_gap_eV": 6.64, "levels": {"(+2/+1)": {"r²SCAN's_level_as_percent_of_HSE06's_gap": 69, "G₀W₀'s_level_above_its_valence_band_eV": 4.42, "as_percent_of_its_gap": 67, "steps": [{"from_charge": 2, "to_charge": 1, "G₀W₀'s_level_with_the_atoms_held_eV": 4.65, "r²SCAN's_relaxation_energy_eV": 0.27, "further_fall_to_the_orientation_as_found_eV": 0.06, "note": "That relaxation is to the final state as relaxed again from its copy nearest the initial structure. The further fall is probably an artefact of this supercell and its k-point. It enters the level as a relaxation does, since the larger supercell's change counts from the orientation as found.", "change_in_a_larger_supercell_eV": 0.1}]}, "(+1/0)": {"r²SCAN's_level_as_percent_of_HSE06's_gap": 85, "G₀W₀'s_level_above_its_valence_band_eV": 5.29, "as_percent_of_its_gap": 80, "steps": [{"from_charge": 0, "to_charge": 1, "G₀W₀'s_level_with_the_atoms_held_eV": 5.04, "r²SCAN's_relaxation_energy_eV": 0.23, "change_in_a_larger_supercell_eV": 0.01}]}}}}, "HSE06": {"method": {"name": "HSE06 supercell at one k-point, with the atoms relaxed from where r²SCAN left them after a search in PBEsol, and corrected for its size, with r²SCAN's changes of energy in a larger supercell of 280 atoms", "program": "Our DFT code, after the semilocal runs in VASP 6.6.1, with our own scripts for the search, the relaxations and the size correction", "known_error": "As it's run here, against 18 measured levels of s and p elements on a site (13 in Si or Ge), this method was 0.08 eV off on average, or 9% of the gap (36% at worst), and mostly too high, where guessing mid-gap is 32% off. That passed our mark. The tests of the method as it's run here weren't blind: the calculation, and our rules for which values count, were refined after results on those cases had been seen, though nothing was fitted to them."}, "values": {"host_band_gap_eV": 5.79, "stable_charges": [2, 1, 0], "further_charges_may_be_stable": true, "transition_levels": [{"charges": "+2/+1", "above_valence_band_eV": 3.86, "below_conduction_band_eV": 1.93}, {"charges": "+1/0", "above_valence_band_eV": 4.76, "below_conduction_band_eV": 1.03}], "capture_of_a_carrier": {"charge_before": 1, "captures": "hole", "zero_phonon_line_eV": 3.86, "relaxation_energy_eV": 0.4, "mean_phonon_energy_meV": 116, "huang_rhys_factor": 3.5, "classical_barrier_to_nonradiative_capture_eV": 7.41, "emission_peak_if_radiative_eV": 3.46, "emission_width_at_300_K_eV": 0.52}}}, "DD-RSH-CAM": {"method": {"name": "DD-RSH-CAM supercell at one k-point, with the atoms relaxed from where r²SCAN left them after a search in PBEsol, and corrected for its size, with r²SCAN's changes of energy in a larger supercell of 280 atoms", "program": "Our DFT code, after the semilocal runs in VASP 6.6.1, with our own scripts for the search, the relaxations and the size correction", "known_error": "As it's run here, against 16 measured levels of s and p elements on a site (13 in Si or Ge), this method was 0.10 eV off on average, or 10% of the gap (42% at worst), and mostly too high, where guessing mid-gap is 31% off. That passed our mark. It gave no value for 2 more. The tests of the method as it's run here weren't blind: the calculation, and our rules for which values count, were refined after results on those cases had been seen, though nothing was fitted to them."}, "values": {"host_band_gap_eV": 6.54, "stable_charges": [2, 1, 0], "further_charges_may_be_stable": true, "transition_levels": [{"charges": "+2/+1", "above_valence_band_eV": 4.36, "below_conduction_band_eV": 2.18}, {"charges": "+1/0", "above_valence_band_eV": 5.26, "below_conduction_band_eV": 1.28}], "capture_of_a_carrier": {"charge_before": 1, "captures": "hole", "zero_phonon_line_eV": 4.36, "relaxation_energy_eV": 0.42, "mean_phonon_energy_meV": 116, "huang_rhys_factor": 3.6, "classical_barrier_to_nonradiative_capture_eV": 9.21, "emission_peak_if_radiative_eV": 3.94, "emission_width_at_300_K_eV": 0.53}}}}, "formation_energy_from_the_elements_in_mid_gap": {"about": "The guest comes from its element at 0 K, and any atom that it replaces returns to its own, so no compound limits their chemical potentials. The Fermi level is in the middle of HSE06's gap, and each method has its own lowest charge there. The elements have r²SCAN's structures and magnetic orders in each method, but for weak moments and moves worth under 0.05 eV, and any change that r²SCAN found in a larger supercell is added in each. Unless it's noted otherwise, the r²SCAN and rev-vdW-DF2 values are VASP's, shifted by our DFT code's difference from it on single points in r²SCAN. The HSE06 value comes from the same code and supercells as its levels, with no dispersion forces. The rev-vdW-DF2 value comes from single points in VASP on r²SCAN's structures and spins, at each charge within 0.5 eV of the lowest in r²SCAN. HSE06's and rev-vdW-DF2's formation energies haven't been checked against measurements.", "r²SCAN": {"program": "VASP, shifted towards our DFT code", "charge": 2, "energy_eV": 3.49}, "HSE06": {"program": "our DFT code", "charge": 2, "energy_eV": 3.87, "by_charge_with_fermi_level_at_valence_band_top_eV": {"+2": -1.92, "+1": 1.94, "0": 6.7}}, "rev-vdW-DF2": {"program": "VASP, shifted towards our DFT code", "charge": 2, "energy_eV": 3.93}, "agreement": {"on_the_sign": "they agree", "spread_eV": 0.44, "spread_as_percent_of_the_mean_size": 12}}, "explaining_quantities": {"about": "These are for the first supercell, and the charges that came out stable, except those whose energy is only an estimate. Each functional relaxes from the last one's structure, and stops once it's predicted to gain under 8 meV more (16 in r²SCAN, after its first step), so distances may be a few hundredths of an Å off its own minimum, or still the last one's. One k-point can split bonds that should be equal, by as much as 6% for a soft centre in a narrow gap, and so a splitting of that size doesn't show a real distortion. A guest's move off its site may be false too. Orbitals are Kohn–Sham ones at the supercell's one k-point, which misses the band edges, and count from that functional's own valence-band top with no correction for the cell's charge, so they aren't transition levels. The nearest atoms needn't all be bonded.", "host_band_edges_on_r²SCAN's_structure_with_the_mean_potentials_aligned": {"r²SCAN": {"valence_band_top_eV": 0.0, "conduction_band_bottom_eV": 4.98}, "HSE06": {"valence_band_top_eV": -0.7, "conduction_band_bottom_eV": 5.09}}, "host_static_permittivity_in_r²SCAN_principal_values": [6.9, 6.9, 6.9], "r²SCAN": {"moments_and_shares": "within VASP's atomic spheres", "nearest_atoms_of_the_replaced_atom_Å": {"B": [1.56, 1.56, 1.56, 1.56]}, "by_charge": {"+2": {"no_atom_moved_in_this_functional": true, "nearest_atoms_Å": {"B": [1.75, 1.8, 1.84, 1.85]}, "guest_off_its_site_Å": 0.04, "largest_move_of_a_host_atom_Å": 0.27, "the_cell's_moment_μB": 0, "highest_filled_orbital": {"eV": -0.35, "percent_on_the_guest": 0}, "lowest_empty_orbital": {"eV": 4.05, "percent_on_the_guest": 7}}, "+1": {"nearest_atoms_Å": {"B": [1.7, 1.75, 1.86, 1.97]}, "guest_off_its_site_Å": 0.12, "largest_move_of_a_host_atom_Å": 0.31, "the_cell's_moment_μB": 1, "moment_on_the_guest_μB": 0.02, "highest_filled_orbital": {"eV": 3.83, "percent_on_the_guest": 7}, "lowest_empty_orbital": {"eV": 4.54, "percent_on_the_guest": 6}}, "0": {"no_atom_moved_in_this_functional": true, "nearest_atoms_Å": {"B": [1.62, 1.95, 2.0]}, "guest_off_its_site_Å": 0.18, "largest_move_of_a_host_atom_Å": 0.32, "the_cell's_moment_μB": 0, "highest_filled_orbital": {"eV": 4.32, "percent_on_the_guest": 6}, "lowest_empty_orbital": {"eV": 5.83, "percent_on_the_guest": 0}}}}, "HSE06": {"moments_and_shares": "Hirshfeld's and Voronoi's, in our DFT code", "nearest_atoms_of_the_replaced_atom_Å": {"B": [1.56, 1.56, 1.56, 1.56]}, "by_charge": {"+2": {"nearest_atoms_Å": {"B": [1.76, 1.81, 1.84, 1.86]}, "guest_off_its_site_Å": 0.04, "largest_move_of_a_host_atom_Å": 0.27, "the_cell's_moment_μB": 0, "highest_filled_orbital": {"eV": -0.38, "percent_on_the_guest": 0}, "lowest_empty_orbital": {"eV": 4.85, "percent_on_the_guest": 8}}, "+1": {"nearest_atoms_Å": {"B": [1.63, 1.68, 1.92, 2.04]}, "guest_off_its_site_Å": 0.19, "largest_move_of_a_host_atom_Å": 0.32, "the_cell's_moment_μB": 1, "moment_on_the_guest_μB": 0.07, "highest_filled_orbital": {"eV": 4.17, "percent_on_the_guest": 8}, "lowest_empty_orbital": {"eV": 5.32, "percent_on_the_guest": 7}}, "0": {"nearest_atoms_Å": {"B": [1.53, 2.05, 2.07]}, "guest_off_its_site_Å": 0.3, "largest_move_of_a_host_atom_Å": 0.32, "the_cell's_moment_μB": 0, "highest_filled_orbital": {"eV": 4.68, "percent_on_the_guest": 7}, "lowest_empty_orbital": {"eV": 6.66, "percent_on_the_guest": 1}}}}, "DD-RSH-CAM": {"moments_and_shares": "Hirshfeld's and Voronoi's, in our DFT code", "nearest_atoms_of_the_replaced_atom_Å": {"B": [1.56, 1.56, 1.56, 1.56]}, "by_charge": {"+2": {"nearest_atoms_Å": {"B": [1.76, 1.81, 1.84, 1.86]}, "guest_off_its_site_Å": 0.04, "largest_move_of_a_host_atom_Å": 0.27, "the_cell's_moment_μB": 0, "highest_filled_orbital": {"eV": -0.39, "percent_on_the_guest": 0}, "lowest_empty_orbital": {"eV": 5.7, "percent_on_the_guest": 7}}, "+1": {"nearest_atoms_Å": {"B": [1.6, 1.66, 1.95, 2.07]}, "guest_off_its_site_Å": 0.23, "largest_move_of_a_host_atom_Å": 0.33, "the_cell's_moment_μB": 1, "moment_on_the_guest_μB": 0.07, "highest_filled_orbital": {"eV": 4.34, "percent_on_the_guest": 8}, "lowest_empty_orbital": {"eV": 6.14, "percent_on_the_guest": 6}}, "0": {"nearest_atoms_Å": {"B": [1.5, 2.08, 2.08]}, "guest_off_its_site_Å": 0.32, "largest_move_of_a_host_atom_Å": 0.31, "the_cell's_moment_μB": 0, "highest_filled_orbital": {"eV": 4.86, "percent_on_the_guest": 7}, "lowest_empty_orbital": {"eV": 7.45, "percent_on_the_guest": 1}}}}}, "structure": {"host": {"relaxed_in": "r²SCAN", "relaxed_by": "our DFT code", "cell": {"a": 3.61}, "sites": [["B", "4a", 0, 0, 0], ["N", "4c", 0.25, 0.25, 0.25]], "starting_structure": "a measured one from the Crystallography Open Database"}, "defect_in_r²SCAN": {"supercell_vectors_Å": [[-7.219, 0.0, 7.219], [0.0, 7.219, 7.219], [-7.219, 7.219, 0.0]], "the_16_nearest_atoms_from_the_guest_by_charge_Å": {"+2": [["B", -1.02, -1.0, -1.01], ["B", 1.05, -1.01, 1.06], ["B", 1.06, 1.08, -1.04], ["B", -1.05, 1.09, 1.07], ["N", 0.0, -1.77, -1.79], ["N", -1.8, -1.77, 0.01], ["N", 1.81, -1.77, 0.02], ["N", -1.79, 0.03, -1.79], ["N", 0.01, -1.77, 1.82], ["N", 1.81, 0.04, -1.79], ["N", -1.8, 0.04, 1.82], ["N", 1.81, 0.03, 1.81], ["N", 0.01, 1.84, -1.79], ["N", -1.8, 1.84, 0.02], ["N", 1.81, 1.83, 0.01], ["N", 0.0, 1.83, 1.81]], "+1": [["B", 0.98, -1.03, 0.92], ["B", -1.08, 1.01, 0.93], ["B", 1.01, 1.04, -1.16], ["B", -1.13, -1.1, -1.18], ["N", 1.76, -0.02, 1.7], ["N", -0.05, 1.79, 1.7], ["N", -0.04, -1.82, 1.7], ["N", -1.85, -0.01, 1.7], ["N", 1.77, 1.79, -0.11], ["N", 1.76, -1.82, -0.1], ["N", -1.85, 1.78, -0.1], ["N", 1.76, -0.01, -1.92], ["N", -1.86, -1.83, -0.11], ["N", -0.04, 1.79, -1.91], ["N", -0.05, -1.83, -1.92], ["N", -1.86, -0.02, -1.92]], "0": [["B", -0.95, 0.98, 0.86], ["B", 1.08, -1.05, 0.88], ["B", -1.02, -1.1, -1.25], ["B", 1.14, 1.06, -1.25], ["N", -1.76, -0.01, 1.65], ["N", 0.05, 1.79, 1.65], ["N", 0.06, -1.83, 1.65], ["N", 1.87, -0.02, 1.65], ["N", -1.75, 1.78, -0.16], ["N", -1.76, -1.84, -0.17], ["N", 1.87, 1.8, -0.16], ["N", 1.86, -1.82, -0.16], ["N", -1.76, -0.02, -1.98], ["N", 0.05, 1.8, -1.99], ["N", 0.06, -1.83, -1.98], ["N", 1.87, -0.02, -1.99]]}}}, "notes": {"on all the methods": ["There, at one mean-value k-point, away from Γ, VASP relaxed 29 defect structures with PBEsol, and then, with r²SCAN, the best at each charge that the defect held. A relaxation stops, often at its first step in the second functional, once it is predicted to gain under 4 meV more in the first or 8 meV in the second (16 after its first step), and that gain is counted. One that runs out of steps may have up to 50 meV left. The size correction (after Kumagai and Oba) uses a static permittivity of 6.9. Of the structures in PBEsol, 20 began from random distortions, at charges of +2, +1 and 0. Where PBEsol left other forms near the best there, the lowest few were relaxed in r²SCAN too. That stage found no clearly lower state that is counted.", "No run was made at a negative charge, since the search stops where PBEsol shows no level of the defect's own for more electrons, so such a state isn't ruled out.", "Only the nearest neighbours are listed, so longer bonds may be left out.", "Every value leaves out spin–orbit coupling, which in r²SCAN hardly changes the host's gap.", "The host was relaxed with its symmetry kept. On a coarser k-mesh that both codes took, VASP's gap with the supercell's PAW files differs from our DFT code's in HSE06 by −0.008 eV (−0.1%), and in DD-RSH-CAM by −0.005 eV (−0.1%).", "DD-RSH-CAM's share of exact exchange comes from the electronic permittivity in r²SCAN, and wasn't made self-consistent. Fitted to the screening in the random-phase approximation on r²SCAN's bands, its inverse range is 1.65 Å⁻¹.", "The search can still miss a lower structure. In 91 settled defects of a random sample, twelve further random starting structures at each charge that they held lowered the least energy at some Fermi level by over 0.1 eV in 11, in r²SCAN's first supercell. The median of those falls was 0.4 eV (17% of the gap), and the largest 1.9 eV. Counting unstable charges too, 27 of 424 states fell by over 0.1 eV. This record's values include no such further random structures.", "To scale any error here, 0.1 eV is 1.7% of this crystal's gap in HSE06. The tests and other runs of ours that the methods' notes cite mostly used earlier builds of the programs."], "on r²SCAN": ["Aligned by the mean electrostatic potential, HSE06's valence-band top lies 0.70 eV below r²SCAN's, and its conduction-band bottom 0.11 eV above r²SCAN's, whose gap is 4.98 eV with the supercell's settings. Unless it is said below, a deep level stays put while those edges move, so its depth changes by that edge's shift.", "With r²SCAN, VASP also relaxed the states that are stable or nearly so in a larger supercell, of 280 atoms whose images lie 13.0 Å apart, and corrected them likewise. That changed their energies by −0.11 eV at +2, −0.01 eV at +1 and 0.00 eV at 0. The results include those changes, while the structures and the relaxation that follows a capture are the first cell's. Any other charge takes the change of the nearest one that was repeated. Counting from the valence-band top, the first cell alone gave (+2/+1) at 3.87 eV; (+1/0) at 4.89 eV. A still larger cell might move (+2/+1) and the formation energy by up to as much again, either way.", "At a charge of +2, it has 4 B at 1.75 to 1.85 Å, where N had 4 B at 1.56 Å. At a charge of +1, with one unpaired electron and 47% of the atoms' spin on two B, it has 4 B at 1.70 to 1.97 Å, where N had 4 B at 1.56 Å. At a charge of 0, it has 3 B at 1.62 to 1.95 Å, where N had 4 B at 1.56 Å (of which 1 B is now 2.00 Å away).", "Of that relaxation, 0.17 eV is the correction for the cell's size, mostly for the ions' polarisation beyond it. The motion and its forces are only those within the cell. That makes the band 0.48 eV wide at half its height in the cold, and 0.48 eV at 300 K. The two states' parabolas cross 10.3 eV up, which is the classical barrier to capture without light. Any error in HSE06's gap passes into these energies. Stiff modes rule the phonons' mean energy, so the Huang–Rhys factor is a lower bound. In our tests of an earlier version of this method in GaN, emission peaks were 0.15 to 0.9 eV too low, or 4 to 26% of its gap.", "F₂ and N₂ are taken as no richer than at 1000 K and 1 bar, and all else is at 0 K. With the Fermi level less than 0.47 eV above the valence-band top its energy is below zero, so it would form until it had pushed the Fermi level back.", "HSE06 often makes so wide a gap too narrow, by a few tenths of an eV or, in the widest, by over 2 eV, so levels may lie further from one edge or both than is given, and one just inside the true gap may be missed. The edges' error also passes into the formation energies of charged states, and of those with a shallow or localised carrier.", "The chemical potentials rest on energies at 0 K in r²SCAN, by our DFT code, of the elements, the host and any competing phases, each relaxed within its symmetry and searched for lower magnetic states in small cells. Those phases were picked from lists of known and predicted crystals by earlier calculations and learned potentials' estimates, so one may have been missed. Unmeasured cells that seem to be only the host with a little of the guest weren't counted.", "The potentials depend on a compound that is made of molecules, and is counted as a solid at 0 K. If it's a gas in a real growth, the defect's cost could differ by an eV or more."], "on HSE06": ["Our DFT code then relaxed the perfect cell and three of the defect's structures in HSE06, on the same lattice. The perfect cell's atoms hardly moved. The valence-band top is the perfect cell's highest level, moved by HSE06's step from its k-point to the true top, and the gap of 5.8 eV is HSE06's by our DFT code.", "At each structure's end our DFT code searched for a lower electronic state, with the net spin free. The atoms were held in that search, so it can miss a state that is lower only once they have moved. For the states that count it found none more than 0.03 eV lower.", "With r²SCAN, VASP also relaxed the states that are stable or nearly so in a larger supercell, of 280 atoms whose images lie 13.0 Å apart, and corrected them likewise. That changed their energies by −0.11 eV at +2, −0.01 eV at +1 and 0.00 eV at 0. HSE06 wasn't run in that cell, and its energies at those charges are given the same changes. A still larger cell might move a level by up to as much again, either way. Any other charge takes the change of the nearest one that was repeated.", "As the Fermi level rises through the gap, the defect's charge goes from +2 to +1, then 0. (+2/+1) lies 3.86 eV above the valence-band top and 1.93 eV below the conduction-band bottom. (+1/0) lies 4.76 eV above the valence-band top and 1.03 eV below the conduction-band bottom. No negative state was found to be stable in the gap.", "At a charge of +2, it has 4 B at 1.76 to 1.86 Å, where N had 4 B at 1.56 Å. At a charge of +1, with one unpaired electron and 31% of the atoms' spin on two B, it has 3 B at 1.63 to 1.92 Å, where N had 4 B at 1.56 Å (of which 1 B is now 2.04 Å away).", "The defect's own relaxation in HSE06 gained 0.01 eV at +2, 0.03 eV at +1 and 0.04 eV at 0.", "At a charge of +1 the defect can capture a hole from the valence-band top, which frees 3.86 eV. The atoms then move, by 1.1 amu^½ Å in mass-weighted distance, and give 0.40 eV to phonons, so the emission peaks at 3.46 eV. Of that relaxation, 0.17 eV is the correction for the cell's size, mostly for the ions' polarisation beyond it. The motion and its forces are only those within the cell. By the forces that set off that motion, the phonons' mean energy is 116 meV, and so the Huang–Rhys factor is 3.5. That makes the band 0.51 eV wide at half its height in the cold, and 0.52 eV at 300 K. The two states' parabolas cross 7.4 eV up, which is the classical barrier to capture without light. Any error in HSE06's gap passes into these energies. Stiff modes rule the phonons' mean energy, so the Huang–Rhys factor is a lower bound. This hybrid's light, as it's calculated here, wasn't checked against measurement.", "HSE06 often makes so wide a gap too narrow, by a few tenths of an eV or, in the widest, by over 2 eV, so levels may lie further from one edge or both than is given, and one just inside the true gap may be missed."], "on DD-RSH-CAM": ["Our DFT code then relaxed the perfect cell and three of the defect's structures in DD-RSH-CAM, on the same lattice. The perfect cell's atoms hardly moved. The valence-band top is the perfect cell's highest level, moved by DD-RSH-CAM's step from its k-point to the true top, and the gap of 6.5 eV is DD-RSH-CAM's by our DFT code. DD-RSH-CAM's share of exact exchange falls from 100% at short range to 22% at long range, which is the inverse of the crystal's electronic permittivity, and is half way between at 0.3 Å.", "At each structure's end our DFT code searched for a lower electronic state, with the net spin free. The atoms were held in that search, so it can miss a state that is lower only once they have moved. For the states that count it found none more than 0.03 eV lower.", "With r²SCAN, VASP also relaxed the states that are stable or nearly so in a larger supercell, of 280 atoms whose images lie 13.0 Å apart, and corrected them likewise. That changed their energies by −0.11 eV at +2, −0.01 eV at +1 and 0.00 eV at 0. DD-RSH-CAM wasn't run in that cell, and its energies at those charges are given the same changes. A still larger cell might move a level by up to as much again, either way. Any other charge takes the change of the nearest one that was repeated.", "As the Fermi level rises through the gap, the defect's charge goes from +2 to +1, then 0. (+2/+1) lies 4.36 eV above the valence-band top and 2.18 eV below the conduction-band bottom. (+1/0) lies 5.26 eV above the valence-band top and 1.28 eV below the conduction-band bottom. No negative state was found to be stable in the gap.", "That puts (+2/+1) 1.82 eV and (+1/0) 0.89 eV below HSE06's conduction-band bottom.", "At a charge of +2, it has 4 B at 1.76 to 1.86 Å, where N had 4 B at 1.56 Å. At a charge of +1, with one unpaired electron and 32% of the atoms' spin on two B, it has 2 B at 1.60 to 1.66 Å, where N had 4 B at 1.56 Å (of which 2 B are now 1.95 to 2.07 Å away).", "The defect's own relaxation in DD-RSH-CAM gained 0.01 eV at +2, 0.06 eV at +1 and 0.08 eV at 0.", "At a charge of +1 the defect can capture a hole from the valence-band top, which frees 4.36 eV. The atoms then move, by 1.2 amu^½ Å in mass-weighted distance, and give 0.42 eV to phonons, so the emission peaks at 3.94 eV. Of that relaxation, 0.17 eV is the correction for the cell's size, mostly for the ions' polarisation beyond it. The motion and its forces are only those within the cell. By the forces that set off that motion, the phonons' mean energy is 116 meV, and so the Huang–Rhys factor is 3.6. That makes the band 0.52 eV wide at half its height in the cold, and 0.53 eV at 300 K. The two states' parabolas cross 9.2 eV up, which is the classical barrier to capture without light. Any error in DD-RSH-CAM's gap passes into these energies. Stiff modes rule the phonons' mean energy, so the Huang–Rhys factor is a lower bound. This hybrid's light, as it's calculated here, wasn't checked against measurement."]}, "run_times": ["HSE06 single point, with a search for lower states, in our DFT code, 2 runs (128 atoms): 202 to 225 s each on 8 vCPUs (AMD EPYC, Intel Xeon).", "HSE06 relaxation, with a search for lower states, in our DFT code, 4 runs (128 atoms): 98 to 1,297 s each on 8 vCPUs (AMD EPYC, Intel Xeon).", "HSE06 band edges of the host in our DFT code (2 atoms): 6 s on 16 vCPUs (AMD EPYC).", "DD-RSH-CAM single point, with a search for lower states, in our DFT code, 2 runs (128 atoms): 176 to 370 s each on 8 vCPUs (AMD EPYC, Intel Xeon).", "DD-RSH-CAM relaxation, with a search for lower states, in our DFT code, 4 runs (128 atoms): 155 to 3,907 s each on 8 vCPUs (AMD EPYC, Intel Xeon).", "DD-RSH-CAM band edges of the host in our DFT code (2 atoms): 8 s on 16 vCPUs (AMD EPYC).", "HSE06 single point of a reference in our DFT code, 2 runs (2 atoms): 5 to 6 s each on 8 vCPUs (AMD EPYC).", "r²SCAN single point, with a search for lower states, in our DFT code, 4 runs (128 atoms): 43 to 251 s each on 8 vCPUs (AMD EPYC, Intel Xeon).", "r²SCAN single point of a reference in our DFT code, 2 runs (2 atoms): 4 to 5 s each on 8 vCPUs (AMD EPYC).", "G₀W₀ of the host in our DFT code (2 atoms): 15 s on 16 vCPUs (Intel Xeon).", "G₀W₀ of a doped supercell in our DFT code, 2 runs (128 atoms): 55 to 118 s each on 16 vCPUs (AMD EPYC)."]}